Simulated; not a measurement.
{"formula": "C11H12O2S2", "space_group": "P2_1", "property": "band gap", "method": {"name": "HSE06, without phonons or spin–orbit coupling, but for the values that name the coupling", "program": "dft", "known_error": ""}, "notes": ["Coordinates of k are in the reciprocal axes of the conventional cell."], "structure": {"cell": {"a": 8.273, "b": 6.701, "c": 9.755, "beta": 101.13}, "sites": [["C", "2a", 0.0033, 0, 0.2587], ["C", "2a", 0.0793, 0.3358, 0.3737], ["C", "2a", 0.1086, 0.132, 0.3549], ["C", "2a", 0.1459, 0.5215, 0.8226], ["C", "2a", 0.1869, 0.4448, 0.4724], ["C", "2a", 0.2365, 0.4068, 0.0883], ["C", "2a", 0.2498, 0.0452, 0.4357], ["C", "2a", 0.2803, 0.7718, 0.0257], ["C", "2a", 0.3251, 0.3557, 0.554], ["C", "2a", 0.3564, 0.155, 0.5345], ["C", "2a", 0.3417, 0.5938, 0.1172], ["H", "2a", 0.0254, 0.9102, 0.6897], ["H", "2a", 0.0534, 0.8501, 0.2531], ["H", "2a", 0.1078, 0.4362, 0.0926], ["H", "2a", 0.1611, 0.6012, 0.4875], ["H", "2a", 0.1532, 0.8113, 0.0294], ["H", "2a", 0.275, 0.8886, 0.4206], ["H", "2a", 0.2865, 0.2874, 0.16], ["H", "2a", 0.3594, 0.902, 0.0545], ["H", "2a", 0.3419, 0.6378, 0.2255], ["H", "2a", 0.4064, 0.4427, 0.6324], ["H", "2a", 0.4632, 0.0824, 0.5961], ["H", "2a", 0.4697, 0.5618, 0.1116], ["O", "2a", 0.0998, 0.1485, 0.8939], ["O", "2a", 0.4506, 0.6417, 0.838], ["S", "2a", 0.2339, 0.3023, 0.9161], ["S", "2a", 0.2841, 0.7287, 0.8421]], "relaxed_in": "r²SCAN+rVV10", "starting_structure": "a measured one from the Crystallography Open Database"}, "values": {"band_gap_eV": 3.71, "gap_type": "direct", "valence_top_at": "Γ", "conduction_bottom_at": "Γ", "least_direct_gap_eV": 3.71, "band_gap_with_spin_orbit_eV": 3.71}, "ground_state": {"method": "r²SCAN+rVV10", "program": "dft", "energy_above_hull_meV_per_atom": 233, "band_gap_eV": 2.77, "magnetic_order": "none"}, "notes_on_the_results": {"notes": ["The valence bands are as high at the zone-boundary point k = (0.5, 0, −0.5), to within 0.01 eV.", "Spin–orbit coupling doesn't change the gap in r²SCAN on this structure, and so is taken not to change HSE06's.", "The remaining notes are on the crystal's structure and ground state.", "Its volume ends 7% smaller than in the measured structure from which it began. The calculation leaves out thermal and zero-point expansion."]}, "run_times": {"this_property": ["HSE06 single point with band energies (54 atoms, 18 k-points, bands at 7 k-points): 48 s on 16 vCPUs (AMD EPYC).", "r²SCAN single point, 2 runs (54 atoms): 10 s (18 k-points) and 20 s (80 k-points) on 16 vCPUs (AMD EPYC).", "r²SCAN single point with band energies, 4 runs (54 atoms, 18 k-points): from 9 s (bands at 10 k-points) to 29 s (bands at 66 k-points) on 16 vCPUs (AMD EPYC), summing to 77 s.", "r²SCAN+SOC single point with band energies (54 atoms, 18 k-points, with a search for the band edges over many further k-points): 1.9 min on 16 vCPUs (AMD EPYC).", "Together these used 72 vCPU-minutes.", "Of these, the runs added for a study of the band edges with spin–orbit coupling (methods run: r²SCAN, r²SCAN+SOC) used 59 vCPU-minutes.", "A calculation may also rest on runs that weren't added for it."]}}